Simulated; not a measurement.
{"formula": "FeCu5", "space_group": "Amm2", "property": "magnetic ground state among collinear orders", "method": {"name": "r²SCAN", "program": "dft", "known_error": "On metals of V to Ni other than oxides and halides in our tests, it told rightly whether a magnet has a net moment or is an antiferromagnet in 82 of 96, made strong magnets' net moments 14% too large on average, and gave moments to 13 of 22 that have no magnetic order. Its competing phases and elements may have used any of our builds. Put on one zero, their energies agreed within 0.13 meV per atom in nine of ten, but about one magnetic run in fifty ended in another state."}, "notes": ["The moments are spins alone, and a site's is that within a sphere whose radius is about 0.4 of its atom's shortest bond.", "A label such as Cu2 counts that element's sites, in the structure's order.", "r²SCAN puts the magnetic metals Cr, Fe and Co too low in energy beside many of their compounds, so one that has been made can seem unstable, most of all where that element is among its competing phases.", "Plain r²SCAN's moments in the antiferromagnetic metals that we tested were about right where the measured ones are large, but 1 to 2 μB too high where those are about 2 μB or less. Plain r²SCAN also gives moments, small or large, to many metals that have no magnetic order."], "caution": "Some of these results are doubtful; see the notes after them.", "structure": {"cell": {"a": 4.189, "b": 2.495, "c": 13.321}, "sites": [["Fe", "2a", 0, 0, 0], ["Cu", "2a", 0, 0, 0.3322], ["Cu", "2a", 0, 0, 0.6674], ["Cu", "2b", 0.5, 0, 0.1082], ["Cu", "2b", 0.5, 0, 0.44], ["Cu", "2b", 0.5, 0, 0.7746]], "relaxed_in": "r²SCAN", "starting_structure": "a calculated one from the Alexandria database"}, "values": {"magnetic_order": "antiferromagnetic", "kind_of_order_is_decided_in_this_method": true, "net_moment_μB_per_formula_unit": 0.0, "site_moments_μB": {"Fe": [3.01, -3.01], "Cu2": [0.04, -0.04], "Cu3": [0.05, -0.05], "Cu4": [0.07, -0.07]}, "list_of_orders": [{"order": "the ground state's order (spins opposed in none of the Fe–Fe pairs at 2.49 Å, none at 4.19 Å and all at 6.78 Å)", "energy_meV_per_magnetic_atom": -30}, {"order": "spins opposed in none of the Fe–Fe pairs at 2.49 Å, none at 4.19 Å and half at 6.78 Å", "energy_meV_per_magnetic_atom": -17.7}, {"order": "parallel spins", "energy_meV_per_magnetic_atom": 0}, {"order": "spins opposed in none of the Fe–Fe pairs at 2.49 Å, all at 4.19 Å and all at 6.78 Å", "energy_meV_per_magnetic_atom": 1.8}, {"order": "spins opposed in all of the Fe–Fe pairs at 2.49 Å, none at 4.19 Å and half at 6.78 Å", "energy_meV_per_magnetic_atom": 194}]}, "ground_state": {"method": "r²SCAN", "program": "dft", "energy_above_hull_meV_per_atom": 98}, "notes_on_the_results": {"notes": ["By their coarse meshes of k-points, the list's energies can be several meV off.", "Spins are parallel out to 6.51 Å, and opposed in all of the Fe–Fe pairs at 6.78 Å and in none at 7.48 Å. The spins form alternating (001) layers, 6.7 Å apart.", "This is the lowest state found from ten collinear starts. The list's distances and energies, per Fe, are from rougher runs with fewer k-points, on the structure relaxed from parallel spins. With the full k-points, and relaxed only where that promised a gain, this state lies 23 meV per Fe below parallel spins. Relaxing this order promised next to no gain, so its structure is the one to which the parallel start relaxed. The list leaves out further states, from +10.1 up."]}}